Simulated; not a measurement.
{"formula": "La5Au3Al17", "space_group": "I4mm", "property": "relaxed structure and formation energy", "method": {"name": "r²SCAN", "program": "our DFT code", "known_error": "On alloys and other crystals with few anions or none in our tests, it missed measured formation enthalpies by 0.05 eV per atom and volumes by 1.5% on average. Its competing phases and elements may have used any of our builds. Put on one zero, their energies agreed within 0.13 meV per atom in nine of ten, but about one magnetic run in fifty ended in another state."}, "notes": ["A learned potential took the relaxation's first steps, and DFT finished it. No distortion of lower symmetry was looked for, except any that an order of spins or orbitals brings, so the crystal may be unstable against one.", "The values with spin–orbit coupling rest on a further run, with no atom moved. All the others leave it out. In our tests on six compounds, our DFT code and VASP differed by 0.01 eV per atom on average in the coupling's effect on the formation energy.", "The hull is built from a list of measured and predicted phases of these elements, in the same method. Most of those were relaxed by a learned potential and then loosely by DFT, which in a few left the potential's cell as it was.", "In our tests the cohesive energies of 22 transition metals missed by 0.4 eV per atom on average, and a compound carries its elements' errors in proportion.", "The states at the Fermi level are averaged over about 0.1 eV.", "A label such as La1 counts that element's sites, in the structure's order.", "The formation energy is relative to double hcp La, fcc Au and fcc Al.", "Our list of phases has no other structure of this formula, so none was compared."], "values": {"formation_energy_eV_per_atom": -0.589, "energy_above_hull_meV_per_atom": 1, "cohesive_energy_eV_per_atom": 4.23, "band_gap_eV": 0.0, "states_at_fermi_level_per_eV_per_atom": 0.27, "unenhanced_sommerfeld_coefficient_mJ_per_K2_per_mol_of_atoms": 0.64, "density_g_per_cm3": 5.52, "volume_Å3_per_atom": 21.0, "magnetic_order": "none", "formation_energy_with_spin_orbit_eV_per_atom": -0.602, "band_gap_with_spin_orbit_eV": 0.0, "states_at_fermi_level_with_spin_orbit_per_eV_per_atom": 0.27, "dimensions_of_bonding": 3, "is_polar": true, "nearest_neighbours_Å": {"Au–Al": 2.5, "Al–Al": 2.55, "La–Al": 3.26}, "neighbours": {"La1 and La3": "16 Al at 3.33 to 3.58 Å", "La2, La4 and La5": "12 Al at 3.26 to 3.58 Å and 4 Au at 3.42 to 3.46 Å", "Au1, Au2 and Au3": "5 Al at 2.50 to 2.56 Å and 4 La at 3.42 to 3.46 Å", "Al1, Al2 and Al5": "1 Au at 2.50 to 2.51 Å, 4 Al at 2.68 to 2.72 Å and 4 La at 3.26 to 3.28 Å", "Al3, Al4 and Al7": "5 Al at 2.55 to 2.64 Å and 4 La at 3.35 to 3.38 Å", "Al6": "5 Al (1 at 2.55 and 4 at 2.68 Å) and 4 La at 3.33 Å", "Al8 and Al12": "8 Al (4 at 2.64 to 2.68 and 4 at 3.10 Å) and 4 La at 3.41 to 3.58 Å [distorted cuboctahedron]", "Al9, Al10 and Al11": "2 Au at 2.55 to 2.56 Å, 6 Al (2 at 2.68 to 2.72 and 4 at 3.10 Å) and 4 La at 3.40 to 3.58 Å [distorted cuboctahedron]"}, "lowest_mixture_of_other_formulas": [{"formula": "La2AuAl7", "space_group": "P4mm", "share_of_atoms": 0.8, "formation_energy_eV_per_atom": -0.557, "structure_is_by_analogy": true}, {"formula": "LaAuAl3", "space_group": "I4mm", "share_of_atoms": 0.2, "formation_energy_eV_per_atom": -0.721, "structure_is_from": "the Materials Project"}], "energy_above_that_mixture_meV_per_atom": 1}, "structure": {"cell": {"a": 4.389, "c": 54.507}, "sites": [["La", "2a", 0, 0, 0], ["La", "2a", 0, 0, 0.1965], ["La", "2a", 0, 0, 0.3978], ["La", "2a", 0, 0, 0.5984], ["La", "2a", 0, 0, 0.7957], ["Au", "2a", 0, 0, 0.1246], ["Au", "2a", 0, 0, 0.3236], ["Au", "2a", 0, 0, 0.7242], ["Al", "2a", 0, 0, 0.0788], ["Al", "2a", 0, 0, 0.2776], ["Al", "2a", 0, 0, 0.4767], ["Al", "2a", 0, 0, 0.5236], ["Al", "2a", 0, 0, 0.6783], ["Al", "2a", 0, 0, 0.8759], ["Al", "2a", 0, 0, 0.9226], ["Al", "4b", 0, 0.5, 0.0504], ["Al", "4b", 0, 0.5, 0.1489], ["Al", "4b", 0, 0.5, 0.2482], ["Al", "4b", 0, 0.5, 0.3476], ["Al", "4b", 0, 0.5, 0.4496]], "relaxed_in": "r²SCAN", "before_relaxation": {"source": "a guess, made by putting other elements into another crystal's structure, and relaxing or resizing it with learned potentials", "space_group": "I4mm", "cell": {"a": 4.418, "c": 53.605}, "sites": [["La", "2a", 0, 0, 0], ["La", "2a", 0, 0, 0.1975], ["La", "2a", 0, 0, 0.3987], ["La", "2a", 0, 0, 0.5987], ["La", "2a", 0, 0, 0.7973], ["Au", "2a", 0, 0, 0.1264], ["Au", "2a", 0, 0, 0.3251], ["Au", "2a", 0, 0, 0.7259], ["Al", "2a", 0, 0, 0.0798], ["Al", "2a", 0, 0, 0.2787], ["Al", "2a", 0, 0, 0.4771], ["Al", "2a", 0, 0, 0.5245], ["Al", "2a", 0, 0, 0.6794], ["Al", "2a", 0, 0, 0.8763], ["Al", "2a", 0, 0, 0.9234], ["Al", "4b", 0, 0.5, 0.051], ["Al", "4b", 0, 0.5, 0.1499], ["Al", "4b", 0, 0.5, 0.2493], ["Al", "4b", 0, 0.5, 0.3485], ["Al", "4b", 0, 0.5, 0.45]]}}, "notes_on_the_results": {"notes": ["The relaxed crystal is itself among the listed phases, one built by analogy with a form of La₅Cu₂Au₃Al₁₅.", "No lower state came from starting with parallel or opposed spins."]}, "run_times": {"relaxation_and_ground_state": ["The learned potential PET-MAD, first guess at the structure, which DFT may not use (25 atoms): 10 s on 4 vCPUs (Intel Xeon).", "Our DFT code, r²SCAN single point, 2 runs (25 atoms): 23 s (81 k-points, light settings) and 49 s (25 k-points, spin-polarised) on 4 vCPUs (AMD EPYC).", "Our DFT code, r²SCAN single point, 11 runs: from 12 s (25 atoms, 128 k-points, light settings) to 1.7 min (50 atoms, 100 k-points, spin-polarised, light settings) on 16 vCPUs (AMD EPYC), summing to 5.2 min.", "Our DFT code, r²SCAN relaxation, 2 runs (25 atoms, 5 steps): 24 s (81 k-points) and 28 s (169 k-points) on 16 vCPUs (AMD EPYC).", "Our DFT code, r²SCAN single point with band energies (25 atoms, 81 k-points, bands at 71 k-points): 32 s on 16 vCPUs (AMD EPYC).", "Our DFT code, r²SCAN single point with density of states (25 atoms, 49 k-points, 392-point k-mesh for the density of states): 23 s on 16 vCPUs (AMD EPYC).", "Our DFT code, r²SCAN+SOC single point with density of states (25 atoms, 49 k-points, 392-point k-mesh for the density of states): 73 s on 16 vCPUs (AMD EPYC).", "Together these used 2.3 vCPU-hours."]}}